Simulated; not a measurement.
{"formula": "Ba3Y3ScTe8", "space_group": "R-3m", "property": "plasma frequency and Fermi velocity", "method": {"name": "r²SCAN+rVV10", "program": "The DFT code and BoltzTraP2 26.3.1", "known_error": "In our tests on 28 metals, its plasma frequencies missed the measured ones by 13% in the median and were mostly too high, most of all in the magnets Fe and FeSn, at 1.7 and 2.6 times the measured."}, "notes": ["BoltzTraP2 interpolated the bands from 338 irreducible k-points. The sums over the Fermi surface are at 300 K, without spin–orbit coupling. The plasma frequency is Drude's, unscreened. All electrons are taken to have one mean free path λ, which isn't calculated. Correlations that make electrons heavier are left out."], "values": {"plasma_frequency_eV": 2.69, "rms_fermi_velocity_1e5_m_per_s": 5.57, "resistivity_times_mean_free_path_1e-16_ohm_m2": 38.2, "lowest_plasma_frequency_eV": 2.55, "highest_plasma_frequency_eV": 2.76, "resistivity_times_mean_free_path_along_best_axis_1e-16_ohm_m2": 37.3, "resistivity_times_mean_free_path_along_worst_axis_1e-16_ohm_m2": 40.3}, "structure": {"cell": {"a": 8.88, "c": 23.805}, "sites": [["Ba", "9d", 0.5, 0, 0.5], ["Y", "9e", 0.5, 0, 0], ["Sc", "3a", 0, 0, 0], ["Te", "6c", 0, 0, 0.2608], ["Te", "18h", 0.1639, 0.8361, 0.0705]], "relaxed_in": "r²SCAN+rVV10", "starting_structure": "a calculated one from the Alexandria database"}, "ground_state": {"method": "r²SCAN+rVV10", "program": "dft", "energy_above_hull_meV_per_atom": 50, "magnetic_order": "none"}, "notes_on_the_results": {"notes": ["The plasma frequency is 2.76 eV in the ab plane and 2.55 along c, with a root mean square of 2.69. On their own k-mesh, these sums have 0.32 states per eV and atom at the Fermi level.", "The resistivity times λ is 37.3 × 10⁻¹⁶ Ω m² in the ab plane and 40.3 along c, with a harmonic mean of 38.2.", "The remaining notes are on the crystal's structure and ground state.", "The ground state's Fermi level lies about 0.8 eV above a gap of about 1.1 eV, with 2 electrons between them for every 15 atoms."]}, "run_times": {"this_property": ["r²SCAN+rVV10 single point with band energies, 7 runs (15 atoms, 108 k-points): from 13 s (bands at 24 k-points) to 63 s (bands at 320 k-points) on 16 vCPUs (AMD EPYC), summing to 4.6 min.", "BoltzTraP2, band interpolation and Boltzmann transport, 4 runs (15 atoms, 4 bands): from 2 s (24 irreducible k-points) to 3 s (338 irreducible k-points) on 4 vCPUs (AMD EPYC), summing to 11 s.", "Together these used 74 vCPU-minutes."]}}